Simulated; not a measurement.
{"formula": "Sc2Co21B6", "space_group": "Fm-3m", "property": "Bader charges", "method": {"name": "r²SCAN, with Bader's analysis of the density", "program": "our DFT code", "known_error": "In our tests on over 100 crystals, our DFT code's and VASP's mean charges of an element differed by 0.01 e in the median, and by about 0.3 e at most, in perchlorates, where our DFT code's match a calculation with all the electrons."}, "notes": ["Sites are numbered by element in the order of the structure's list, and are given only where an element's atoms differ by 0.05 e or more.", "A Bader charge is not an oxidation state: in a salt it's usually smaller, and in an alloy it also counts how the atoms share the space.", "Our own script averages the atoms' charges, and gives any maximum of the density on a bond between two like atoms of a non-metal or metalloid to those atoms.", "Electrons between the atoms, as in an electride, count as an atom's unless the density has a maximum there.", "The remaining notes are on the crystal's structure and ground state.", "r²SCAN puts the magnetic metals Cr, Fe and Co too low in energy beside many of their compounds, so one that has been made can seem unstable, most of all where that element is among its competing phases.", "r²SCAN can give a metal moments that are too large, or that the real one lacks, and can choose the wrong order."], "structure": {"cell": {"a": 10.526}, "sites": [["Sc", "8c", 0.25, 0.25, 0.25], ["Co", "4a", 0, 0, 0], ["Co", "32f", 0.3868, 0.3868, 0.3868], ["Co", "48h", 0, 0.1719, 0.1719], ["B", "24e", 0.2684, 0, 0]], "relaxed_in": "r²SCAN", "starting_structure": "a calculated one from the Materials Project"}, "values": {"mean_charges_e": {"Sc": 1.53, "Co": 0.01, "B": -0.56}, "charges_of_unlike_sites_e": {"Co1": 0.29, "Co2": 0.03, "Co3": -0.02}, "mean_basin_volumes_Å3": {"Sc": 9.4, "Co": 10.8, "B": 7.6}}, "ground_state": {"method": "r²SCAN", "program": "our DFT code", "energy_above_hull_meV_per_atom": 43, "magnetic_order": "ferromagnetic"}, "run_times": {"this_property": ["Our DFT code, r²SCAN single point with Bader charges (29 atoms, 7×7×7 k-mesh, spin-polarised): 74 s on 16 vCPUs (AMD EPYC)."]}}